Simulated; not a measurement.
{"subject": "A step of wet etching: the Si–Si bond of SiH(GeH₃)(SiH₃)–SiH₃, attacked in water by HO₂⁻, as an oxidant, with 3 further water molecules", "context": "The cluster is a free molecule that stands for one site of SiGe, with no lattice to hold it. The etchant is met in the SC-1 clean. Clusters and etchants are crossed systematically, so this needn't be a workable etch, and one step's rate isn't a film's etch rate.", "cluster_smiles": "[SiH3][SiH:1]([GeH3])[SiH3:2]", "etchant_smiles": "[O-:3][OH:4]", "numbered_atoms": "1 is the centre, 2 leaves it, and 3 or an atom like it attacks, and parts from 4. Protons on N, O, S and halogens are free to move, so the names are of the starting forms.", "total_charge": -1, "method": {"search": "A learned potential (OrbMol-v2), with a correction for the solvent that we fitted to DFT, searched at random for the complexes, intermediates and saddles, with protons passing directly or by way of the other molecules. It kept only paths on which the named etchant breaks the named bond, though a water may bind the centre too, and which leave the cluster's other bonds whole. So an attack by another of the molecules, on another bond or on a capping group may be faster. Most of that search ran on a quicker network that we taught to copy the potential, which then refined the lowest. All structures are closed shells, so no path by way of radicals, or of the solid's own electrons and holes, was searched.", "structures_and_vibrations": "B3LYP-D4 in PySCF, in a C-PCM continuum of water with SMD's radii (but at least 2 Å for metals), then converged the lowest candidates, followed each saddle downhill to both its ends by relaxations in short steps, and gave the vibrations, by differences of its forces. Its basis is def2-SVP on H to F, and def2-TZVP on heavier atoms without the main groups' f functions, with diffuse functions on N, chalcogens and halogens. Every structure, vibration and energy here is from DFT or beyond. ", "energies": "Final energies are single points by PySCF, in the def2-TZVPD basis with density fitting, in SMD's continuum of water at 25 °C, with SMD18's radii for Br and I and at least 2 Å for each metal. Elements past Kr have def2's scalar-relativistic core potentials, and there is no other relativity, no spin–orbit coupling and no counterpoise correction. The second continuum is C-PCM, with 1.2 times the van der Waals radii (1.32 Å for H, and at least 2.4 Å for metals) and no surface tensions. The values in a vacuum are on the same structures. There most ions with two or more negative charges don't bind their last electrons, which only the basis holds in. CCSD(T) is a composite estimate of its basis limit in a vacuum, with ωB97M-V's solvation energy added: Hartree–Fock in quadruple zeta, MP2's correlation extrapolated from triple and quadruple zeta (both by PySCF), and Psi4's DLPNO-CCSD(T) less its local MP2 in triple zeta, with its normal cut-offs, but for a tight one on pairs and looser ones on triples. The bases are jun-cc-pV(n+d)Z for H, B to F and Al to Cl, cc-pwCVnZ for the d block, and aug-cc-pwCVnZ less its highest diffuse shell for the heavier p block, with core potentials from Cu on. The d block's outer cores and the heavier p block's d shells are correlated, and other cores are frozen. On 14 small reactions of ours, the local approximation was 0.014 eV (0.6% of their mean size) from canonical CCSD(T) on average, and at most 0.04 eV (3%), and bound every complex a little too weakly.", "charges_and_bond_orders": "Charges, Wiberg's bond orders (both in intrinsic atomic orbitals) and frontier levels are ωB97M-V's in SMD. Atoms are numbered by their lines in that point's own structure, and angles are in degrees.", "free_energies": "A free energy adds to each method's energy the zero-point and thermal terms of a rigid rotor and harmonic oscillator, with Grimme's free-rotor entropy for soft modes, at 1 mol/L. Each state is the lowest arrangement that was found for it, with no symmetry number or entropy of conformers, so values are for one bond. Changes of conformer and of hydrogen bonds, the moves of protons away from an intermediate's centre or within the reactants' and products' complexes, and a metal's uptake of water are all taken to be fast.", "barriers_and_rates": "The barrier is the largest rise in free energy along the path, from the separate reactants, their complex, or any intermediate that is reached before that rise's top. B3LYP-D4, with estimated thermal terms, judges which minima off the path are so reached. But where such a minimum seemed deep enough to raise the barrier, and its way in lay within about 30 kJ/mol of that top, ωB97M-V at 25 °C settles it for all methods. Every method's barrier is along the path that is lowest by ωB97M-V, which needn't be its own lowest. Rates are Eyring's, with no tunnelling or recrossing. The continuum is that of pure water at 25 °C at every temperature, which is a rough stand-in for a hot or concentrated bath, and its own entropy is counted in the energy. Bringing molecules together costs a gas's entropy here, so a barrier from the separate reactants probably grows too fast with temperature, by roughly 15 kJ/mol in 100 K, and these rates give no reliable activation energy."}, "known_errors": "These calculations missed their check against measurements, in every method. On 31 measured rates of molecules in water, ωB97M-V's barriers are 13 kJ/mol (17%) off on average, which is over a hundredfold in rate. It orders 49 of 53 clearly different pairs of molecules' rates rightly, but its differences are about as far off as the measured ones are large. Against 19 etch rates of Si, Ge and their compounds, each taken as one site's barrier, it's 27 kJ/mol (30%) off, and orders only 16 of 21 clear pairs rightly, so it doesn't predict selectivities. Its 22 activation energies are 30 kJ/mol (51%) too low on average. No molecule tested an oxidation, fluoride's attack on Si, or any bond of Si or Ge but Si–O, and nothing tested HfO₂, ZrO₂, a low-k film or any III–V compound but AlN. For Si–Si and Si–H bonds, ωB97M-V's barriers are 4 kJ/mol (5%) off on average against five etch rates of silicon, in baths with no oxidant. In our oxidations by peroxides, ωB97M-V is on average 14 kJ/mol (about 12% of the barrier) above CCSD(T) at 100 highest saddles whose O–O is over 1.7 Å, by up to 49, but on average level with it at 292 shorter ones. So a barrier with a long O–O is probably too high, and its choice between two mechanisms with unlike O–O lengths is unreliable. The products' complex is the lowest oxidised form that was found, which may lie further steps beyond the last saddle. In our own tests, three new searches in place of the one, with an earlier and less thorough way of following them up, moved 102 barriers by 4 kJ/mol (6%) on average, 13 of them by over 10, and by at most 26. Converging and vibrating the structures again in a triple-zeta basis on every atom moved 21 smaller cases' barriers by 1.2 kJ/mol (1.4%) on average, and by at most 4. The forces leave out the grid's response. Adding it, on a finer grid, moved 34 structures' free energies by 0.3 kJ/mol on average (0.4% of a typical barrier), and by at most 3.", "separate_reactants": {"about": "The zero of every level is the cluster alone at 1 mol/L, and the etchant together with its waters at 1 mol/L, each in the continuum. The etchant's waters are arranged as in a further search, for forms with fewer hydrogen bonds, whose softer vibrations lower the free energy. ", "cluster": {"centre": "Si2", "centre's_charge": 0.04, "centre's_neighbours": [{"atoms": "Si2–Si3", "group": "SiH₃, which leaves", "length_ang": 2.345, "bond_order": 1.0, "charge": 0.41}, {"atoms": "Si2–Si1", "group": "SiH₃", "length_ang": 2.345, "bond_order": 1.0, "charge": 0.41, "angle_from_the_leaving_atom": 110}, {"atoms": "Si2–Ge4", "group": "GeH₃", "length_ang": 2.394, "bond_order": 0.99, "charge": 0.25, "angle_from_the_leaving_atom": 110}, {"atoms": "Si2–H8", "group": "H", "length_ang": 1.491, "bond_order": 0.96, "charge": -0.1, "angle_from_the_leaving_atom": 109}], "highest_filled_eV": -9.611, "lowest_empty_eV": 1.115}, "etchant_with_its_waters": {"molecules": "HO₂⁻ + 3 H₂O", "highest_filled_eV": -8.871, "imaginary_modes_counted_as_real_per_cm": ["54i"]}}, "mechanism": "oxidation in several steps", "lowest_path_found": [{"point": "the reactants' complex", "molecules": "GeSi₃H₁₀ + HO₂⁻ + 3 H₂O", "free_energy_at_25_C_kJ_per_mol": {"ωB97M-V": 39.4, "PBE0-D3(BJ)": 45.3, "r²SCAN-D4": 39.7, "LC-ωPBE-D3(BJ)": 46.1, "ωB97M-V in C-PCM": 39.4}, "energy_without_thermal_terms_by_ωB97M-V_kJ_per_mol": -34.8, "centre": "Si2", "centre's_charge": 0.07, "centre's_neighbours": [{"atoms": "Si2–Si4", "group": "SiH₃, which leaves", "length_ang": 2.339, "bond_order": 1.0, "charge": 0.43}, {"atoms": "Si2–Si1", "group": "SiH₃", "length_ang": 2.337, "bond_order": 1.0, "charge": 0.42, "angle_from_the_leaving_atom": 111}, {"atoms": "Si2–Ge3", "group": "GeH₃", "length_ang": 2.394, "bond_order": 0.99, "charge": 0.25, "angle_from_the_leaving_atom": 111}, {"atoms": "Si2–H13", "group": "H", "length_ang": 1.497, "bond_order": 0.94, "charge": -0.13, "angle_from_the_leaving_atom": 109}]}, {"point": "saddle 1", "what": "Between the two ends of its descents, Si4–O5 forms.", "unstable_mode_per_cm": "21i", "that_mode_mostly_changes": ["Si4–O5"], "free_energy_at_25_C_kJ_per_mol": {"ωB97M-V": 47.4, "PBE0-D3(BJ)": 52.1, "r²SCAN-D4": 46.7, "LC-ωPBE-D3(BJ)": 54.6, "ωB97M-V in C-PCM": 43.9}, "energy_without_thermal_terms_by_ωB97M-V_kJ_per_mol": -24.0, "centre": "Si2", "centre's_charge": 0.05, "centre's_neighbours": [{"atoms": "Si2–Si4", "group": "SiH₃, which leaves", "length_ang": 2.341, "bond_order": 0.99, "charge": 0.44}, {"atoms": "Si2–Si1", "group": "SiH₃", "length_ang": 2.345, "bond_order": 1.0, "charge": 0.41, "angle_from_the_leaving_atom": 110}, {"atoms": "Si2–Ge3", "group": "GeH₃", "length_ang": 2.387, "bond_order": 0.99, "charge": 0.24, "angle_from_the_leaving_atom": 115}, {"atoms": "Si2–H13", "group": "H", "length_ang": 1.495, "bond_order": 0.95, "charge": -0.11, "angle_from_the_leaving_atom": 109}], "other_changing_bonds": [{"atoms": "Si4–O5", "length_ang": 2.598, "bond_order": 0.09}]}, {"point": "intermediate 1", "what": "an intermediate with the bond whole", "molecules": "GeSi₃H₁₁O₂⁻ + 3 H₂O", "free_energy_at_25_C_kJ_per_mol": {"ωB97M-V": 28.6, "PBE0-D3(BJ)": 32.7, "r²SCAN-D4": 26.5, "LC-ωPBE-D3(BJ)": 39.1, "ωB97M-V in C-PCM": 26.3}, "energy_without_thermal_terms_by_ωB97M-V_kJ_per_mol": -45.0, "centre": "Si2", "centre's_charge": 0.01, "centre's_neighbours": [{"atoms": "Si2–Si4", "group": "SiH₃(O), which leaves", "length_ang": 2.372, "bond_order": 0.91, "charge": 0.55}, {"atoms": "Si2–Si1", "group": "SiH₃", "length_ang": 2.345, "bond_order": 1.01, "charge": 0.39, "angle_from_the_leaving_atom": 107}, {"atoms": "Si2–Ge3", "group": "GeH₃", "length_ang": 2.394, "bond_order": 0.98, "charge": 0.22, "angle_from_the_leaving_atom": 123}, {"atoms": "Si2–H13", "group": "H", "length_ang": 1.495, "bond_order": 0.95, "charge": -0.11, "angle_from_the_leaving_atom": 108}], "imaginary_modes_counted_as_real_per_cm": ["9i"]}, {"point": "saddle 2", "what": "Between the two ends of its descents, Si2–O6 forms, Si2–Si4 breaks and O5–O6 breaks.", "unstable_mode_per_cm": "332i", "that_mode_mostly_changes": ["O5–O6", "Si2–O6"], "free_energy_at_25_C_kJ_per_mol": {"ωB97M-V": 61.4, "PBE0-D3(BJ)": 56.3, "r²SCAN-D4": 34.0, "LC-ωPBE-D3(BJ)": 86.9, "ωB97M-V in C-PCM": 53.1}, "energy_without_thermal_terms_by_ωB97M-V_kJ_per_mol": -9.1, "centre": "Si2", "centre's_charge": -0.04, "centre's_neighbours": [{"atoms": "Si2–Si4", "group": "SiH₃(O), which leaves", "length_ang": 2.512, "bond_order": 0.62, "charge": 0.73}, {"atoms": "Si2–Si1", "group": "SiH₃", "length_ang": 2.349, "bond_order": 0.99, "charge": 0.37, "angle_from_the_leaving_atom": 105}, {"atoms": "Si2–Ge3", "group": "GeH₃", "length_ang": 2.4, "bond_order": 0.99, "charge": 0.2, "angle_from_the_leaving_atom": 114}, {"atoms": "Si2–O6", "group": "O(O)(Si)", "length_ang": 2.638, "bond_order": 0.13, "charge": -0.56, "hydrogen_bonds_accepted": 1, "angle_from_the_leaving_atom": 40}, {"atoms": "Si2–H13", "group": "H", "length_ang": 1.499, "bond_order": 0.95, "charge": -0.12, "angle_from_the_leaving_atom": 121}], "other_changing_bonds": [{"atoms": "O5–O6", "length_ang": 1.582, "bond_order": 0.86}]}, {"point": "the products' complex", "molecules": "GeSi₂H₈O + SiH₃O⁻ + 3 H₂O", "free_energy_at_25_C_kJ_per_mol": {"ωB97M-V": -468.1, "PBE0-D3(BJ)": -447.2, "r²SCAN-D4": -462.1, "LC-ωPBE-D3(BJ)": -455.0, "ωB97M-V in C-PCM": -471.5}, "energy_without_thermal_terms_by_ωB97M-V_kJ_per_mol": -541.7, "centre": "Si2", "centre's_charge": 0.74, "centre's_neighbours": [{"atoms": "Si2–Si4", "group": "SiH₃(O), which leaves", "length_ang": 4.573, "bond_order": 0, "charge": 1.0}, {"atoms": "Si2–Si1", "group": "SiH₃", "length_ang": 2.354, "bond_order": 0.96, "charge": 0.34}, {"atoms": "Si2–Ge3", "group": "GeH₃", "length_ang": 2.4, "bond_order": 0.94, "charge": 0.17}, {"atoms": "Si2–O6", "group": "OH", "length_ang": 1.654, "bond_order": 0.78, "charge": -0.92, "hydrogen_bonds_accepted": 1}, {"atoms": "Si2–H13", "group": "H", "length_ang": 1.49, "bond_order": 0.92, "charge": -0.15}], "imaginary_modes_counted_as_real_per_cm": ["27i"]}], "barrier": {"at_25_C_kJ_per_mol": {"ωB97M-V": 61.4, "PBE0-D3(BJ)": 56.3, "r²SCAN-D4": 46.7, "LC-ωPBE-D3(BJ)": 86.9, "ωB97M-V in C-PCM": 53.1}, "range_over_the_methods_kJ_per_mol": 40.2, "that_range_as_percent_of_ωB97M-V's_barrier": 65, "by_ωB97M-V_it_runs": "from the separate reactants to saddle 2", "its_parts_by_ωB97M-V_kJ_per_mol": {"energy_in_a_vacuum": -92.3, "the_continuum": 83.2, "zero_point_energy": 9.9, "thermal_enthalpy": -3.3, "minus_T_times_entropy": 63.9}, "the_same_rise_by_the_structures'_B3LYP-D4_kJ_per_mol": 74.5}, "rates": [{"celsius": 25, "barrier_by_ωB97M-V_kJ_per_mol": 61.4, "log10_of_the_rate_per_second_with_1_mol_per_L_of_etchant": {"ωB97M-V": 2.0, "PBE0-D3(BJ)": 2.9, "r²SCAN-D4": 4.6, "LC-ωPBE-D3(BJ)": -2.4, "ωB97M-V in C-PCM": 3.5}, "log10_of_the_dilute_rate_constant_from_the_separate_reactants_by_ωB97M-V_L_per_mol_s": 2.0}, {"celsius": 80, "barrier_by_ωB97M-V_kJ_per_mol": 72.7, "log10_of_the_rate_per_second_with_1_mol_per_L_of_etchant": {"ωB97M-V": 2.1, "PBE0-D3(BJ)": 2.9, "r²SCAN-D4": 4.3, "LC-ωPBE-D3(BJ)": -1.6, "ωB97M-V in C-PCM": 3.3}}], "another_path": {"mechanism": "oxidation in several steps", "points": ["the reactants' complex", {"point": "saddle 3", "what": "Between the two ends of its descents, Si2–O6 forms.", "unstable_mode_per_cm": "89i", "that_mode_mostly_changes": ["Si2–O6"], "free_energy_at_25_C_kJ_per_mol": {"ωB97M-V": 47.9, "PBE0-D3(BJ)": 52.0, "r²SCAN-D4": 46.8, "LC-ωPBE-D3(BJ)": 57.0, "ωB97M-V in C-PCM": 40.9}, "energy_without_thermal_terms_by_ωB97M-V_kJ_per_mol": -23.2, "centre": "Si2", "centre's_charge": 0.21, "centre's_neighbours": [{"atoms": "Si2–Si4", "group": "SiH₃, which leaves", "length_ang": 2.343, "bond_order": 0.98, "charge": 0.38}, {"atoms": "Si2–Si1", "group": "SiH₃", "length_ang": 2.339, "bond_order": 0.99, "charge": 0.39, "angle_from_the_leaving_atom": 115}, {"atoms": "Si2–Ge3", "group": "GeH₃", "length_ang": 2.453, "bond_order": 0.87, "charge": 0.1, "angle_from_the_leaving_atom": 99}, {"atoms": "Si2–O6", "group": "O(O)", "length_ang": 2.321, "bond_order": 0.16, "charge": -0.54, "hydrogen_bonds_accepted": 2, "angle_from_the_leaving_atom": 81}, {"atoms": "Si2–H13", "group": "H", "length_ang": 1.484, "bond_order": 0.94, "charge": -0.12, "angle_from_the_leaving_atom": 119}]}, {"point": "intermediate 2", "what": "an adduct", "molecules": "GeSi₃H₁₁O₂⁻ + 3 H₂O", "free_energy_at_25_C_kJ_per_mol": {"ωB97M-V": 27.7, "PBE0-D3(BJ)": 33.3, "r²SCAN-D4": 26.3, "LC-ωPBE-D3(BJ)": 43.9, "ωB97M-V in C-PCM": 18.4}, "energy_without_thermal_terms_by_ωB97M-V_kJ_per_mol": -40.1, "centre": "Si2", "centre's_charge": 0.4, "centre's_neighbours": [{"atoms": "Si2–Si4", "group": "SiH₃, which leaves", "length_ang": 2.349, "bond_order": 0.95, "charge": 0.34}, {"atoms": "Si2–Si1", "group": "SiH₃", "length_ang": 2.338, "bond_order": 0.97, "charge": 0.35, "angle_from_the_leaving_atom": 118}, {"atoms": "Si2–Ge3", "group": "GeH₃", "length_ang": 2.621, "bond_order": 0.65, "charge": -0.05, "angle_from_the_leaving_atom": 88}, {"atoms": "Si2–O6", "group": "O(O)", "length_ang": 1.874, "bond_order": 0.39, "charge": -0.53, "hydrogen_bonds_accepted": 2, "angle_from_the_leaving_atom": 89}, {"atoms": "Si2–H13", "group": "H", "length_ang": 1.491, "bond_order": 0.9, "charge": -0.15, "angle_from_the_leaving_atom": 123}]}, {"point": "saddle 4", "what": "Between the two ends of its descents, Si4–O5 forms, Si2–Si4 breaks, O5–O6 breaks and H26 moves from O9 to O6.", "unstable_mode_per_cm": "492i", "that_mode_mostly_changes": ["O5–O6", "Si4–O5"], "free_energy_at_25_C_kJ_per_mol": {"ωB97M-V": 74.3, "PBE0-D3(BJ)": 67.4, "r²SCAN-D4": 37.2, "LC-ωPBE-D3(BJ)": 104.3, "ωB97M-V in C-PCM": 63.8}, "energy_without_thermal_terms_by_ωB97M-V_kJ_per_mol": 5.3, "centre": "Si2", "centre's_charge": 0.45, "centre's_neighbours": [{"atoms": "Si2–Si4", "group": "SiH₃, which leaves", "length_ang": 2.453, "bond_order": 0.7, "charge": 0.34}, {"atoms": "Si2–Si1", "group": "SiH₃", "length_ang": 2.343, "bond_order": 0.97, "charge": 0.33, "angle_from_the_leaving_atom": 109}, {"atoms": "Si2–Ge3", "group": "GeH₃", "length_ang": 2.495, "bond_order": 0.79, "charge": 0.07, "angle_from_the_leaving_atom": 89}, {"atoms": "Si2–O5", "group": "O(O)", "length_ang": 1.786, "bond_order": 0.5, "charge": -0.58, "hydrogen_bonds_accepted": 1, "angle_from_the_leaving_atom": 69}, {"atoms": "Si2–H13", "group": "H", "length_ang": 1.504, "bond_order": 0.85, "charge": -0.18, "angle_from_the_leaving_atom": 141}], "other_changing_bonds": [{"atoms": "Si4–O5", "length_ang": 2.471, "bond_order": 0.19}, {"atoms": "O5–O6", "length_ang": 1.643, "bond_order": 0.78}]}, "the products' complex"], "barrier_at_25_C_kJ_per_mol": {"ωB97M-V": 74.3, "PBE0-D3(BJ)": 67.4, "r²SCAN-D4": 46.8, "LC-ωPBE-D3(BJ)": 104.3, "ωB97M-V in C-PCM": 63.8}}, "net_reaction": {"about": "That bond's reaction with the neutral reagent, between separate molecules in the continuum with no explicit water, each at 1 mol/L but for water, which is pure. The path's own products may differ from these, as by taking up water. Against eight measured equilibria, ωB97M-V's net reactions are 28 kJ/mol (109%) too favourable for the four in which HF replaces a borate's OH, and 6 (47%) off on average for the rest.", "smiles": "OO + [SiH3][SiH]([SiH3])[GeH3] >> O + [SiH3]O[SiH]([SiH3])[GeH3]", "free_energy_at_25_C_kJ_per_mol": {"ωB97M-V": -479.7, "PBE0-D3(BJ)": -453.1, "r²SCAN-D4": -466.4, "LC-ωPBE-D3(BJ)": -468.8, "CCSD(T)": -487.8, "ωB97M-V in C-PCM": -481.7}, "energy_without_thermal_terms_by_ωB97M-V_kJ_per_mol": -494.3}, "starts_in_the_search": 8382, "doubts": ["Some of these results are doubtful; see the notes after them."], "series": ["SiH–SiH₃, with SiH₃ or GeH₃ on the centre, in which what changes is the number of GeH₃ groups on the centre", "SiH(GeH₃)(SiH₃)–SiH₃ with each etchant"], "structures_ang": {"the separate cluster": ["Si 1.627 1.515 -0.111", "Si -0.474 0.474 -0.096", "Si -0.843 -0.536 1.988", "Ge -0.568 -1.183 -1.822", "H 1.716 2.557 0.947", "H 2.687 0.503 0.139", "H 1.893 2.158 -1.426", "H -1.531 1.496 -0.341", "H -0.797 0.468 3.085", "H -2.167 -1.211 2.024", "H 0.210 -1.555 2.241", "H 0.528 -2.243 -1.591", "H -0.344 -0.548 -3.210", "H -1.937 -1.895 -1.826"], "the reactants' complex": ["Si 1.064 1.053 2.423", "Si -1.031 1.255 1.407", "Ge -0.826 2.049 -0.842", "Si -2.207 -0.766 1.495", "O 0.493 -0.915 0.109", "O 1.150 -2.072 0.719", "O -0.654 -2.104 -1.899", "O 1.244 -0.914 -3.579", "O 2.395 0.178 -1.272", "H 1.176 1.959 3.604", "H 2.172 1.406 1.501", "H 1.295 -0.325 2.936", "H -1.812 2.301 2.140", "H -1.914 3.107 -1.142", "H 0.545 2.723 -1.075", "H -0.979 0.921 -1.879", "H -1.437 -1.830 2.187", "H -3.475 -0.592 2.266", "H -2.600 -1.242 0.145", "H 1.076 -1.882 1.670", "H -1.563 -1.777 -1.962", "H -0.259 -1.626 -1.090", "H 0.507 -1.360 -3.103", "H 1.725 -0.462 -2.847", "H 2.259 1.136 -1.221", "H 1.654 -0.221 -0.693"], "saddle 1": ["Si 2.952 0.387 2.159", "Si 1.846 1.545 0.446", "Ge 2.115 0.341 -1.598", "Si -0.373 1.960 1.066", "O -0.750 -0.370 -0.022", "O -0.217 -1.539 0.677", "O -1.290 -1.282 -2.404", "O -3.220 -0.602 0.795", "O -3.785 -2.135 -1.481", "H 2.399 -0.984 2.315", "H 2.803 1.091 3.463", "H 4.409 0.263 1.874", "H 2.564 2.847 0.296", "H 1.885 -1.174 -1.398", "H 3.556 0.508 -2.136", "H 1.148 0.836 -2.692", "H -0.312 3.342 1.665", "H -0.863 1.124 2.187", "H -1.343 2.104 -0.047", "H 0.634 -1.688 0.230", "H -1.036 -0.920 -1.487", "H -0.595 -1.917 -2.628", "H -3.624 0.278 0.792", "H -2.261 -0.456 0.490", "H -3.718 -1.617 -0.646", "H -2.925 -1.939 -1.917"], "intermediate 1": ["Si -2.813 0.346 -1.577", "Si -1.812 -0.651 0.295", "Ge -0.309 -2.316 -0.543", "Si -1.140 1.094 1.754", "O 1.503 2.022 1.355", "O 0.624 0.945 0.909", "O 3.645 -0.255 -0.956", "O 2.457 -0.944 1.526", "O 1.290 1.151 -1.697", "H -3.558 -0.633 -2.417", "H -3.774 1.412 -1.175", "H -1.778 0.979 -2.439", "H -2.898 -1.417 0.980", "H -1.088 -3.393 -1.336", "H 0.761 -1.737 -1.490", "H 0.430 -3.054 0.599", "H -1.111 2.526 1.302", "H -2.591 1.177 2.305", "H -0.502 0.813 3.076", "H 3.321 -0.565 -0.082", "H 0.947 1.053 -0.769", "H 1.700 -0.330 1.333", "H 2.073 -1.833 1.480", "H 1.004 2.822 1.101", "H 2.877 0.242 -1.313", "H 0.744 0.547 -2.222"], "saddle 2": ["Si 2.448 -2.297 -1.888", "Si 1.274 -0.668 -0.671", "Ge -0.297 0.251 -2.236", "Si 0.194 -1.924 1.217", "O -1.067 0.116 2.750", "O -0.152 -0.228 1.505", "O -3.167 1.207 1.241", "O 0.596 2.436 1.341", "O -1.649 3.212 -0.043", "H 1.527 -3.385 -2.326", "H 3.524 -2.942 -1.080", "H 3.097 -1.763 -3.121", "H 2.272 0.421 -0.416", "H -0.090 -0.238 -3.693", "H -1.751 -0.125 -1.861", "H -0.250 1.799 -2.297", "H 1.468 -2.597 1.641", "H -0.474 -2.822 0.208", "H -0.673 -2.310 2.427", "H -2.473 0.792 1.799", "H -1.505 2.946 -0.964", "H -1.250 -0.794 3.066", "H 1.429 2.553 0.860", "H 0.454 1.463 1.375", "H -2.688 1.914 0.755", "H -0.800 2.984 0.412"], "the products' complex": ["Si -0.853 0.958 -2.652", "Si 0.616 -0.708 -1.875", "Ge 2.786 0.229 -1.462", "Si -2.852 0.165 0.975", "O -1.255 -0.050 1.101", "O 0.024 -1.481 -0.538", "O 0.330 2.102 1.222", "O -0.022 -0.911 3.280", "O 1.716 -2.303 1.558", "H -1.028 2.041 -1.649", "H -2.196 0.397 -2.963", "H -0.301 1.562 -3.896", "H 0.781 -1.731 -2.947", "H 3.805 -0.854 -1.043", "H 3.337 0.928 -2.726", "H 2.759 1.286 -0.334", "H -3.601 -0.421 2.129", "H -3.226 1.611 0.919", "H -3.407 -0.465 -0.261", "H -0.518 -0.903 0.134", "H -0.263 1.303 1.156", "H 1.109 1.871 0.694", "H 0.383 -0.131 3.687", "H -0.529 -0.555 2.490", "H 1.197 -1.843 2.256", "H 1.207 -2.098 0.745"], "saddle 3": ["Si -0.239 0.822 -2.413", "Si -0.177 -1.064 -1.032", "Ge -1.597 -2.598 -2.316", "Si -1.479 -0.919 0.910", "O 2.539 0.408 -0.291", "O 1.179 0.336 0.228", "O 0.856 2.144 3.571", "O 0.542 2.814 0.856", "O 1.816 -0.355 2.710", "H -1.207 1.806 -1.857", "H -0.668 0.521 -3.807", "H 1.085 1.503 -2.505", "H 1.070 -1.871 -1.016", "H -1.970 -3.919 -1.580", "H -2.968 -1.979 -2.718", "H -0.969 -3.063 -3.663", "H -1.361 0.380 1.622", "H -2.916 -1.112 0.568", "H -1.106 -1.996 1.870", "H 0.693 2.484 2.662", "H 2.435 0.941 -1.100", "H 1.180 1.231 3.404", "H 0.761 1.869 0.580", "H -0.384 2.939 0.601", "H 1.545 -0.158 1.762", "H 1.340 -1.163 2.954"], "intermediate 2": ["Si 1.544 -0.937 -1.406", "Si 0.648 -0.407 0.687", "Ge 1.836 -2.547 1.624", "Si -1.394 -1.398 1.288", "O 0.647 2.205 -0.212", "O -0.275 1.142 0.176", "O -0.143 2.613 -2.819", "O -1.754 2.360 2.120", "O -2.083 0.924 -1.858", "H 1.053 -2.284 -1.813", "H 1.207 -0.002 -2.519", "H 3.032 -1.022 -1.353", "H 1.484 0.359 1.656", "H 1.604 -2.816 3.156", "H 1.585 -3.978 1.025", "H 3.406 -2.465 1.572", "H -1.479 -2.728 0.623", "H -2.643 -0.658 0.945", "H -1.429 -1.641 2.758", "H 0.434 2.104 -3.409", "H 0.414 2.354 -1.166", "H -0.929 2.033 -2.674", "H -1.210 1.912 1.426", "H -1.122 2.577 2.821", "H -1.510 0.971 -1.051", "H -2.923 1.330 -1.598"], "saddle 4": ["Si 1.580 -1.163 -0.029", "Si 0.649 0.987 -0.032", "Ge 2.811 2.155 0.399", "Si -0.075 1.549 2.243", "O -1.126 0.861 0.115", "O -2.023 0.557 -1.227", "O -2.236 -1.478 1.134", "O -2.222 -3.181 -1.105", "O -0.928 -1.346 -2.832", "H 0.606 -2.268 -0.247", "H 2.641 -1.305 -1.068", "H 2.231 -1.421 1.288", "H 0.586 1.523 -1.436", "H 2.664 3.636 0.864", "H 3.750 1.520 1.469", "H 3.683 2.246 -0.892", "H -1.143 0.798 2.962", "H 1.149 1.417 3.092", "H -0.455 2.990 2.283", "H -2.042 1.455 -1.600", "H -1.667 -1.808 1.845", "H -1.808 -0.640 0.840", "H -1.766 -2.624 -1.773", "H -2.229 -2.617 -0.300", "H -1.347 -1.252 -3.700", "H -1.282 -0.591 -2.296"]}, "notes_on_the_results": {"doubts": ["For saddle 1: the surface is so flat that the vibrations don't confirm it as a saddle."]}, "run_times": ["search by a learned potential (OrbMol-v2) plus a model of solvation (26 atoms): 715 s on 32 vCPUs (AMD EPYC).", "convergence of saddles, with the descents to their ends, by B3LYP-D4 in C-PCM water, in PySCF, 5 runs (26 atoms): 524 to 908 s each on 8 vCPUs (AMD EPYC, Intel Xeon).", "relaxation of the lowest candidates by B3LYP-D4 in C-PCM water, in PySCF, 4 runs (26 atoms): 322 to 617 s each on 8 vCPUs (AMD EPYC, Intel Xeon).", "vibrations by B3LYP-D4 in C-PCM water, in PySCF, 10 runs (14 to 26 atoms): 124 to 1,098 s each on 16 vCPUs (AMD EPYC, Intel Xeon).", "def2-TZVPD single points in PySCF, in four functionals in SMD water, and in ωB97M-V also in C-PCM and a vacuum, 14 runs (3 to 26 atoms): 18 to 1,121 s each on 4 vCPUs (AMD EPYC, Intel Xeon).", "search by a learned potential (OrbMol-v2) plus a model of solvation, 3 runs (12 to 15 atoms): 94 to 329 s each on 16 vCPUs (AMD EPYC).", "relaxation of the lowest candidates by B3LYP-D4 in C-PCM water, in PySCF, 5 runs (3 to 15 atoms): 17 to 164 s each on 4 vCPUs (AMD EPYC).", "vibrations by B3LYP-D4 in C-PCM water, in PySCF, 3 runs (3 to 12 atoms): 7 to 170 s each on 4 vCPUs (AMD EPYC).", "search by a learned potential (OrbMol-v2) plus a model of solvation, 2 runs (3 to 4 atoms): 10 to 60 s each on 4 vCPUs (AMD EPYC)."]}